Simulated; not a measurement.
{"material": "Sb(0001) on TaN(10−10) (tungsten carbide structure)", "family": "metal films on conducting carbides and nitrides", "design": {"metal": "Sb(0001)", "substrate": "theta-TaN(10-10)"}, "interface": "Sb(0001) on TaN(10−10) (tungsten carbide structure)", "metal_structure": "α-arsenic", "model": "A clean film on a clean face, at 0 K. It is strained to a common cell with at least six of its atoms to a layer, and never to a smaller one or a multiple of that, even where the two lattices match, so it usually meets the face at many different sites. The work of adhesion is the work to part them, or twice the metal's surface energy if that is less. The contact angle follows from it by the Young–Dupré equation.", "method": "r²SCAN+rVV10 with PAW at 450 eV, in the DFT code. The learned potential PET-MAD searched for the face's reconstruction and the film's placing, and DFT relaxed the lowest that it found, with the ceramic's lower half held and the film's outer layers rigid. There is no dipole correction. Each material's crystal and surface energy, and an insulator's band edges, were calculated once beforehand, and aren't among this design's timed runs.", "check_against_measurements": {"summary": "The work of adhesion was compared with published wetting, mostly read at second hand (Samsonov 1980, Xiao 1996, Nicholas 1998, Frage 2002, and others). Nearly all is of liquid drops, whose works were divided by 0.78, the median ratio of the liquids' measured tensions to the calculated surface energies. Only six pairs on these crystals were scored, too few for a verdict. Changes between Ag, Cu, Co and Ni on TiN were 0.89 J/m² off, against 1.68 for predicting none. The one change of substrate was 2.7 J/m² off, against a single doubtful angle for Co on ZrN, so the least change is supported only for a change of metal. On TiN and TiC, Ag, Cu, Co and Sn came out 0.5 to 1.2 J/m² too high. Pairs that reacted in the laboratory or were disputed were left out, though some are allowed here, such as Co on TiC. The angle was not scored, and the height is unchecked. Those six are all on the rock salt structure. Two that were found later, Cu on Mo₂C and Ag on Ti₂SnC, were missed by 0.1 and 0.2 J/m². The second was calculated to wet fully, so its value is just twice silver's surface energy. The other structures are unchecked, as are films of Sb, Bi and compounds.", "properties": {"work of adhesion": {"bar": "missed, with an error in a change of 1.30 J/m² where at most 0.45 was allowed, on 4 independent changes where 8 were needed", "least_change_taken_as_resolved": "1.5 J/m²"}}}, "work_of_adhesion_J_per_m2": 0.46, "work_to_part_J_per_m2": 0.46, "work_to_part_before_sides_relax_J_per_m2": 0.47, "work_to_part_by_PET_MAD_J_per_m2": 0.09, "given_back_as_sides_relax_J_per_m2": {"film": 0.01, "ceramic": 0.01}, "contact_angle_degrees": 59, "metal_surface_energy_J_per_m2": 0.3, "ceramic_surface_energy_mean_of_both_faces_J_per_m2": 2.44, "first_layer_above_highest_ceramic_atom_angstrom": 2.92, "first_layer_to_nearest_ceramic_atom": {"Sb–Ta": {"least_angstrom": 3.57, "mean_angstrom": 3.72, "film_atoms": 6, "film_atoms_near_the_least": 5, "near_means_within_angstrom": 0.35}, "Sb–N": {"least_angstrom": 3.0, "mean_angstrom": 3.19, "film_atoms": 6, "film_atoms_near_the_least": 6, "near_means_within_angstrom": 0.35}}, "in_the_top_angstrom_of_a_cell_of_the_bare_face": "1 N and 1 Ta", "area_angstrom2": 101.3, "film_principal_strains": [0.0534, -0.0124], "angle_as_laid_between_film_shortest_in_plane_bond_and_face_shortest_repeat_degrees": 27.0, "k_mesh": [3, 2, 1], "crystals": ["TaN is indexed in P-6m2, with a = 2.930 Å, c = 2.880 Å, as DFT relaxed it. It started from the Crystallography Open Database's entry 1538016, which PET-MAD relaxed first.", "Sb is indexed in R-3m, with a = 4.328 Å, c = 11.344 Å, as DFT relaxed it. It started from the Crystallography Open Database's entry 9009655, which PET-MAD relaxed first."], "structure_relaxed_by_PET_MAD": {"cell_angstrom": [[-8.789, 0.0, 0.0], [2.93, -11.52, 0.0], [0.0, 0.0, 31.652]], "elements": ["Ta", "Ta", "Ta", "Ta", "Ta", "Ta", "Ta", "Ta", "Ta", "Ta", "Ta", "Ta", "N", "N", "N", "N", "N", "N", "N", "N", "N", "N", "N", "N", "Ta", "Ta", "Ta", "Ta", "Ta", "Ta", "Ta", "Ta", "Ta", "Ta", "Ta", "Ta", "N", "N", "N", "N", "N", "N", "N", "N", "N", "N", "N", "N", "Ta", "Ta", "Ta", "Ta", "Ta", "Ta", "Ta", "Ta", "Ta", "Ta", "Ta", "Ta", "N", "N", "N", "N", "N", "N", "N", "N", "N", "N", "N", "N", "Ta", "Ta", "Ta", "Ta", "Ta", "Ta", "Ta", "Ta", "Ta", "Ta", "Ta", "Ta", "N", "N", "N", "N", "N", "N", "N", "N", "N", "N", "N", "N", "Sb", "Sb", "Sb", "Sb", "Sb", "Sb", "Sb", "Sb", "Sb", "Sb", "Sb", "Sb", "Sb", "Sb", "Sb", "Sb", "Sb", "Sb", "Sb", "Sb", "Sb", "Sb", "Sb", "Sb", "Sb", "Sb", "Sb", "Sb", "Sb", "Sb", "Sb", "Sb", "Sb", "Sb", "Sb", "Sb"], "positions_angstrom": [[-1.488, -10.097, 5.958], [-4.418, -10.097, 5.958], [1.441, -10.097, 5.958], [-1.488, -7.217, 5.958], [-4.418, -7.217, 5.958], [1.441, -7.217, 5.958], [-1.488, -4.337, 5.958], [-4.418, -4.337, 5.958], [-7.348, -4.337, 5.958], [-1.488, -1.457, 5.958], [-4.418, -1.457, 5.958], [-7.348, -1.457, 5.958], [-0.025, -8.658, 5.5], [-2.955, -8.658, 5.5], [-5.885, -8.658, 5.5], [-0.025, -5.778, 5.5], [-2.955, -5.778, 5.5], [-5.885, -5.778, 5.5], [-0.025, -2.898, 5.5], [-2.955, -2.898, 5.5], [-5.885, -2.898, 5.5], [-0.025, -0.018, 5.5], [-2.955, -0.018, 5.5], [-5.885, -0.018, 5.5], [0.0, -8.641, 8.303], [-2.93, -8.641, 8.303], [-5.859, -8.641, 8.303], [0.0, -5.761, 8.303], [-2.93, -5.761, 8.303], [-5.859, -5.761, 8.303], [0.0, -2.881, 8.303], [-2.93, -2.881, 8.303], [-5.859, -2.881, 8.303], [0.0, -0.001, 8.303], [-2.93, -0.001, 8.303], [-5.859, -0.001, 8.303], [-1.465, -7.2, 9.175], [-4.395, -7.2, 9.175], [1.465, -7.2, 9.175], [-1.465, -4.32, 9.175], [-4.395, -4.32, 9.175], [-7.324, -4.32, 9.175], [-1.465, -1.44, 9.175], [-4.395, -1.44, 9.175], [-7.324, -1.44, 9.175], [1.465, -10.08, 9.175], [-1.465, -10.08, 9.175], [-4.395, -10.08, 9.175], [-1.462, -8.639, 10.858], [-4.393, -8.638, 10.854], [1.466, -8.639, 10.857], [-1.465, -5.759, 10.864], [-4.392, -5.76, 10.869], [1.468, -5.759, 10.863], [-1.461, -2.881, 10.862], [-4.394, -2.882, 10.859], [-7.324, -2.881, 10.866], [-1.463, -0.001, 10.852], [-4.393, -0.0, 10.852], [-7.322, -0.002, 10.85], [0.002, -7.201, 11.698], [-2.928, -7.199, 11.709], [-5.856, -7.198, 11.705], [0.002, -4.321, 11.708], [-2.928, -4.325, 11.71], [-5.857, -4.323, 11.714], [0.004, -1.445, 11.703], [-2.926, -1.444, 11.685], [-5.858, -1.445, 11.695], [-5.858, -10.081, 11.682], [0.003, -10.08, 11.699], [-2.926, -10.08, 11.684], [0.001, -8.637, 13.481], [-2.926, -8.635, 13.459], [-5.86, -8.634, 13.454], [-0.0, -5.756, 13.463], [-2.929, -5.757, 13.516], [-5.86, -5.755, 13.501], [0.002, -2.878, 13.512], [-2.929, -2.88, 13.458], [-5.858, -2.881, 13.482], [-8.79, -0.001, 13.45], [-2.927, 0.003, 13.454], [-5.856, -0.001, 13.451], [-1.456, -7.208, 14.091], [-4.398, -7.214, 14.103], [1.457, -7.207, 14.086], [-1.463, -4.316, 14.098], [-4.392, -4.313, 14.102], [-7.328, -4.32, 14.1], [-1.478, -1.428, 14.074], [-4.386, -1.429, 14.064], [-7.316, -1.425, 14.089], [1.479, -10.083, 14.076], [-1.476, -10.084, 14.082], [-4.396, -10.083, 14.049], [-4.34, -9.905, 17.066], [-8.751, -9.819, 17.002], [-6.226, -13.799, 16.959], [-3.762, -17.572, 17.022], [-10.736, -13.832, 17.035], [-8.306, -17.553, 17.014], [-4.139, -12.486, 18.512], [-8.521, -12.464, 18.375], [-6.075, -16.317, 18.442], [-6.578, -8.599, 18.516], [-10.476, -16.295, 18.591], [-10.991, -8.582, 18.513], [-4.35, -7.316, 20.86], [-8.745, -7.316, 20.86], [-6.303, -11.156, 20.86], [-3.862, -14.996, 20.86], [-10.698, -11.156, 20.86], [-8.256, -14.996, 20.86], [-4.187, -9.876, 22.371], [-8.582, -9.876, 22.371], [-6.14, -13.716, 22.371], [-3.699, -17.556, 22.371], [-10.535, -13.716, 22.371], [-8.094, -17.556, 22.371], [-4.024, -12.436, 24.642], [-8.419, -12.436, 24.642], [-5.978, -16.276, 24.642], [-6.466, -8.596, 24.642], [-10.372, -16.276, 24.642], [-10.861, -8.596, 24.642], [-4.35, -7.316, 26.152], [-8.745, -7.316, 26.152], [-6.303, -11.156, 26.152], [-3.862, -14.996, 26.152], [-10.698, -11.156, 26.152], [-8.256, -14.996, 26.152]]}, "structure_relaxed_by_DFT": {"cell_angstrom": [[-8.789, 0.0, 0.0], [2.93, -11.52, 0.0], [0.0, 0.0, 31.652]], "elements": ["Ta", "Ta", "Ta", "Ta", "Ta", "Ta", "Ta", "Ta", "Ta", "Ta", "Ta", "Ta", "N", "N", "N", "N", "N", "N", "N", "N", "N", "N", "N", "N", "Ta", "Ta", "Ta", "Ta", "Ta", "Ta", "Ta", "Ta", "Ta", "Ta", "Ta", "Ta", "N", "N", "N", "N", "N", "N", "N", "N", "N", "N", "N", "N", "Ta", "Ta", "Ta", "Ta", "Ta", "Ta", "Ta", "Ta", "Ta", "Ta", "Ta", "Ta", "N", "N", "N", "N", "N", "N", "N", "N", "N", "N", "N", "N", "Ta", "Ta", "Ta", "Ta", "Ta", "Ta", "Ta", "Ta", "Ta", "Ta", "Ta", "Ta", "N", "N", "N", "N", "N", "N", "N", "N", "N", "N", "N", "N", "Sb", "Sb", "Sb", "Sb", "Sb", "Sb", "Sb", "Sb", "Sb", "Sb", "Sb", "Sb", "Sb", "Sb", "Sb", "Sb", "Sb", "Sb", "Sb", "Sb", "Sb", "Sb", "Sb", "Sb", "Sb", "Sb", "Sb", "Sb", "Sb", "Sb", "Sb", "Sb", "Sb", "Sb", "Sb", "Sb"], "positions_angstrom": [[-1.488, -10.097, 5.958], [-4.418, -10.097, 5.958], [1.441, -10.097, 5.958], [-1.488, -7.217, 5.958], [-4.418, -7.217, 5.958], [1.441, -7.217, 5.958], [-1.488, -4.337, 5.958], [-4.418, -4.337, 5.958], [-7.348, -4.337, 5.958], [-1.488, -1.457, 5.958], [-4.418, -1.457, 5.958], [-7.348, -1.457, 5.958], [-0.025, -8.658, 5.5], [-2.955, -8.658, 5.5], [-5.885, -8.658, 5.5], [-0.025, -5.778, 5.5], [-2.955, -5.778, 5.5], [-5.885, -5.778, 5.5], [-0.025, -2.898, 5.5], [-2.955, -2.898, 5.5], [-5.885, -2.898, 5.5], [-0.025, -0.018, 5.5], [-2.955, -0.018, 5.5], [-5.885, -0.018, 5.5], [0.0, -8.641, 8.303], [-2.93, -8.641, 8.303], [-5.859, -8.641, 8.303], [0.0, -5.761, 8.303], [-2.93, -5.761, 8.303], [-5.859, -5.761, 8.303], [0.0, -2.881, 8.303], [-2.93, -2.881, 8.303], [-5.859, -2.881, 8.303], [0.0, -0.001, 8.303], [-2.93, -0.001, 8.303], [-5.859, -0.001, 8.303], [-1.465, -7.2, 9.175], [-4.395, -7.2, 9.175], [1.465, -7.2, 9.175], [-1.465, -4.32, 9.175], [-4.395, -4.32, 9.175], [-7.324, -4.32, 9.175], [-1.465, -1.44, 9.175], [-4.395, -1.44, 9.175], [-7.324, -1.44, 9.175], [1.465, -10.08, 9.175], [-1.465, -10.08, 9.175], [-4.395, -10.08, 9.175], [-1.464, -8.639, 10.866], [-4.394, -8.639, 10.864], [1.465, -8.639, 10.865], [-1.466, -5.76, 10.87], [-4.394, -5.76, 10.874], [1.466, -5.76, 10.87], [-1.463, -2.881, 10.868], [-4.395, -2.881, 10.867], [-7.324, -2.88, 10.87], [-1.464, -0.0, 10.862], [-4.394, 0.0, 10.862], [-7.324, -0.001, 10.861], [0.0, -7.2, 11.705], [-2.93, -7.199, 11.711], [-5.859, -7.198, 11.709], [0.0, -4.32, 11.71], [-2.93, -4.32, 11.711], [-5.859, -4.32, 11.713], [0.001, -1.441, 11.705], [-2.929, -1.441, 11.698], [-5.86, -1.441, 11.702], [-5.86, -10.08, 11.695], [0.0, -10.079, 11.703], [-2.929, -10.079, 11.696], [-0.0, -8.638, 13.454], [-2.926, -8.64, 13.442], [-5.862, -8.639, 13.441], [0.0, -5.76, 13.445], [-2.931, -5.758, 13.481], [-5.857, -5.759, 13.47], [0.002, -2.88, 13.477], [-2.928, -2.879, 13.441], [-5.861, -2.88, 13.456], [-8.79, 0.001, 13.434], [-2.929, -0.002, 13.438], [-5.859, -0.001, 13.436], [-1.454, -7.21, 14.07], [-4.397, -7.213, 14.083], [1.456, -7.211, 14.064], [-1.462, -4.316, 14.075], [-4.393, -4.314, 14.079], [-7.326, -4.318, 14.076], [-1.478, -1.427, 14.058], [-4.386, -1.427, 14.051], [-7.317, -1.428, 14.072], [1.48, -10.085, 14.062], [-1.477, -10.085, 14.064], [-4.396, -10.082, 14.039], [-4.342, -9.886, 17.036], [-8.737, -9.814, 16.98], [-6.237, -13.771, 16.97], [-3.783, -17.554, 17.012], [-10.722, -13.791, 17.007], [-8.281, -17.542, 17.0], [-4.136, -12.455, 18.514], [-8.528, -12.442, 18.39], [-6.081, -16.3, 18.469], [-6.592, -8.568, 18.511], [-10.469, -16.279, 18.573], [-10.981, -8.56, 18.497], [-4.35, -7.324, 20.794], [-8.745, -7.324, 20.794], [-6.303, -11.164, 20.794], [-3.862, -15.004, 20.794], [-10.698, -11.164, 20.794], [-8.257, -15.004, 20.794], [-4.188, -9.884, 22.304], [-8.582, -9.884, 22.304], [-6.141, -13.724, 22.304], [-3.699, -17.564, 22.304], [-10.535, -13.724, 22.304], [-8.094, -17.564, 22.304], [-4.025, -12.444, 24.575], [-8.42, -12.444, 24.575], [-5.978, -16.284, 24.575], [-6.466, -8.604, 24.575], [-10.373, -16.284, 24.575], [-10.861, -8.604, 24.575], [-4.35, -7.324, 26.085], [-8.745, -7.324, 26.085], [-6.303, -11.164, 26.085], [-3.862, -15.004, 26.085], [-10.698, -11.164, 26.085], [-8.257, -15.004, 26.085]]}, "run_times": ["search of a film's placings with PET-MAD (132 atoms): 83 s on 16 vCPUs (AMD EPYC).", "r²SCAN+rVV10 relaxation of a slab, 5 runs (36 to 132 atoms): 33 to 234 s each on 16 vCPUs (AMD EPYC, Intel Xeon)."]}